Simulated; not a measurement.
{"step": "Al(C2H5)3Cl* → Al(C2H5)2Cl* + C2H5*", "face": "Al₃Ti(110)", "about": "Part of a network of reactions for the thermal atomic layer deposition of Al3Ti on itself. The slab was cut from the crystal at rev-vdW-DF2's lattice (a = 3.833, c = 8.610 Å), and is 8.1 Å thick, with its lowest 57% of atoms held and Al outermost. In rev-vdW-DF2 it had the lowest surface energy of 23 endings of 9 low-index faces that aren't polar, each in its smallest cell, at chemical potentials midway between those of the film's equilibria with its two neighbouring solids. In rev-vdW-DF2's tests of this slab with Cl, CO and an adatom, a finer k-mesh than the energies' moved an energy of adsorption by up to 0.03 eV (1.9%), a wider cell (where the site was the same) by 0.007 eV (0.5%), and more held layers by 0.07 eV (4.5%), where the percentages are of those energies' mean size.", "method": "Plane-wave PAW DFT in our DFT code. rev-vdW-DF2 made the structures and vibrations, from starts that learned potentials proposed, and r²SCAN+rVV10, optB88-vdW and RPBE are single points on those structures. optB88-vdW is close kin to rev-vdW-DF2, so their agreement shows little, and RPBE has no dispersion, so it binds large fragments too weakly. A star marks what is adsorbed. Each fragment is alone in its cell on a clean face, where a film that grows is crowded and rough. Energies are electronic, with no zero-point energy unless they say so. The slab is Al66Ti18, with its lowest 48 atoms held, in a cell of 1.40 nm² by 27.5 Å, with a dipole correction. Its k-mesh is 2×2 shifted for structures and 3×3 shifted for energies, which are extrapolated from a Gaussian smearing of 0.2 eV. Each energy had a search for lower electronic states. rev-vdW-DF2's also tested for a magnet, and the other methods have spin only where it found one. Wavenumbers are with the slab held still, so by the reduced mass the stretch of a bond to one of its atoms is too low, by up to about half where that atom is much the lighter. Reactants and products are each at their lowest found, and apart, from runs that aren't among those timed here. Atoms count as bonded within 1.22 times the sum of their covalent radii plus 0.1 Å, and hollows of different stacking aren't told apart.", "search": "The learned potential PET-MAD began 18 scans and 40 guesses with the bonds half made, and refined the lowest, which it also tried at 24 other places. Another learned potential climbed from 32 copies of the lowest tops. DFT tried 4 of the lowest paths, and a lower one may exist. Moves between sites and conformers are taken to be faster than the step. One calculator jumped between all these structures, which is the likely cause of any warning on its trajectory's energy.", "known_errors": ["Against 15 barriers of small molecules on Ru, Rh, Ir and NiAl, derived from measurements (three are those of functionals that match molecular beams, one of them RPBE), the mean absolute error was 0.41 eV (46% of the mean size) in rev-vdW-DF2, 0.50 (55%) in r²SCAN+rVV10, 0.35 (39%) in optB88-vdW and 0.16 (18%) in RPBE. On average rev-vdW-DF2 put the 7 from the gas 0.56 eV (77%) too low, the 5 splittings on the surface 0.29 eV (31%) too low and the 3 recombinations 0.28 eV (22%) too high. In rev-vdW-DF2, 29 differences between them of over 0.2 eV (0.87 on average) were 58% off, and 86% had the right sign. So rev-vdW-DF2 missed our pass mark (0.2 eV and 25%, with differences under 50% off and 85% right in sign). RPBE met it. Trends between faces are barely tested. No measured case had a halogen, a precursor or a large ligand, or was on Mo or a silicide.", "In all 26 whole reactions that were checked against tabulated enthalpies (of metal halides, carbonyls and RuO₄), all four methods put the way from the gaseous precursor to the film too far uphill, by a mean 1.6 to 1.9 eV a molecule (47% to 57% of the mean size). Their spread doesn't show this error, and how it's shared among the steps is unknown.", "A random 162 steps were searched again on PET-MAD alone, about three times as hard and from another seed. In rev-vdW-DF2 its top was over 0.1 eV lower (about 14% of a typical barrier) in 24, and that much higher in 11. Only 10 of the lower ones were converged saddles that lead to the products, and those were at most 0.5 eV lower.", "As a test of the program alone, VASP made r²SCAN+rVV10 single points on the same structures for 1099 steps of smaller fragments without spin. Its barriers differed from our DFT code's by a mean 0.004 eV (0.6% of their mean size), and by at most 0.03."], "outcome": "On the lowest proposed path DFT couldn't converge this step's saddle, so the barrier is only an estimate, which may be too high or too low. The top is no stationary point: DFT relaxed it with its reacting coordinates held where PET-MAD's path was highest, and with springs on any other bond within the adsorbate that was about to part. ", "reaction_energy_eV": {"rev-vdW-DF2": -0.31, "r²SCAN+rVV10": -0.32, "optB88-vdW": -0.21, "RPBE": -0.19, "range": "0.13 eV, 50% of their mean size (0.11 eV without RPBE)", "signs": "agree"}, "in_rev-vdW-DF2": {"apart": {"Al(C2H5)3Cl*": "C to 1 Al; Cl to 1 Al", "Al(C2H5)2Cl*": "Al to 2 Al and 1 Ti; Cl to 1 Al", "C2H5*": "C to 1 Al"}, "at_the_top": {"bonds_to_the_slab_Å": {"C9–Al(s)": [2.03], "Cl23–Al(s)": [2.61]}, "own_bonds_Å": {"Al1–C2": 1.97, "C2–C5": 1.53, "C9–C12": 1.53, "Al1–C16": 1.96, "C16–C19": 1.54, "Al1–Cl23": 2.23}, "bader_charge_e": -0.89, "bader_charges_e": {"Al1": 2.18, "C2": -0.69, "C5": 0.03, "C9": -0.59, "C12": 0.02, "C16": -0.68, "C19": 0.03, "Cl23": -0.88}, "work_function_eV": {"clean": 4.3, "with_it": 3.96}, "largest_move_of_a_slab_atom_Å": 0.26, "wavenumbers_cm-1": "30i 27 35 42 55 58 64 71 90 90 116 124 128 151 203 214 226 237 244 301 351 434 517 579 599 614 644 869 892 900 907 934 938 989 990 993 1101 1172 1178 1197 1208 1215 1349 1359 1362 1370 1379 1390 1429 1437 1439 1444 1447 1454 2776 2884 2893 2894 2917 2918 2920 2934 2949 2952 2969 2972 2973 2984 2985", "structure_Å": "Al1 0.00 0.00 3.38; C2 1.36 1.42 3.48; H3 1.15 1.98 4.42; H4 1.16 2.15 2.67; C5 2.82 0.97 3.43; H6 3.05 0.46 2.47; H7 3.06 0.26 4.23; H8 3.52 1.82 3.52; C9 -1.93 2.43 2.26; H10 -1.09 2.97 2.72; H11 -1.66 1.35 2.27; C12 -3.22 2.67 3.04; H13 -4.06 2.07 2.64; H14 -3.13 2.41 4.11; H15 -3.52 3.73 2.98; C16 -1.57 -0.38 4.49; H17 -1.18 -1.00 5.33; H18 -1.92 0.56 4.95; C19 -2.75 -1.12 3.83; H20 -3.21 -0.51 3.04; H21 -3.54 -1.36 4.55; H22 -2.43 -2.06 3.36; Cl23 0.85 -1.93 2.66; Al(s) -1.92 2.79 0.26; Al(s) 0.82 -1.55 0.08"}}, "notes": ["Past the top further bonds part, to give Al(C2H5)Cl* + 2 C2H5*, so the path doesn't end at the equation's products, and any backward rate follows only from detailed balance."], "run_times": ["a search for a fragment's poses with the learned potential PET-MAD (107 atoms): 1,030 s on 16 vCPUs (AMD EPYC).", "a search for a step's saddles with the learned potential PET-MAD (107 atoms): 3,191 s on 16 vCPUs (Intel Xeon).", "rev-vdW-DF2 search for a saddle and its ends in our DFT code, with the learned potential PET-MAD choosing the steps (107 atoms): 1,831 s on 16 vCPUs (AMD EPYC).", "rev-vdW-DF2 relaxation of a slab in our DFT code (84 atoms): 22 s on 16 vCPUs (AMD EPYC).", "rev-vdW-DF2 single point on a slab in our DFT code, with a search for lower electronic states, 3 runs (84 to 107 atoms): 15 to 237 s each on 16 vCPUs (AMD EPYC).", "r²SCAN+rVV10 single point on a slab in our DFT code, with a search for lower electronic states, 2 runs (84 to 107 atoms): 85 to 259 s each on 16 vCPUs (AMD EPYC, Intel Xeon).", "optB88-vdW single point on a slab in our DFT code, with a search for lower electronic states, 2 runs (84 to 107 atoms): 29 to 41 s each on 16 vCPUs (AMD EPYC).", "RPBE single point on a slab in our DFT code, with a search for lower electronic states, 2 runs (84 to 107 atoms): 21 to 83 s each on 16 vCPUs (AMD EPYC, Intel Xeon).", "searches for saddles and their ends with a learned potential, and not DFT (107 atoms): 29 s on one shared H100.", "rev-vdW-DF2 force constants of an adsorbate by finite differences in our DFT code, 4 runs (107 atoms): 535 to 1,715 s each on 16 vCPUs (AMD EPYC, Intel Xeon)."]}